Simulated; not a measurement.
{"step": "CH3CO* → CH3* + CO*", "face": "Ir(211)", "about": "Part of a network of reactions for the thermal atomic layer deposition of Ir on itself. The slab was cut from the crystal at rev-vdW-DF2's lattice (a = 3.859 Å), and is 8.5 Å thick, with its lowest 50% of atoms held. It has (111) terraces three atoms wide, between (100) steps. In rev-vdW-DF2's tests of this slab with Cl, CO and an adatom, a finer k-mesh than the energies' moved an energy of adsorption by up to 0.008 eV (0.4%), a wider cell (where the site was the same) by 0.009 eV (0.5%), and more held layers by 0.02 eV (1.2%), where the percentages are of those energies' mean size.", "method": "Plane-wave PAW DFT in our DFT code. rev-vdW-DF2 made the structures and vibrations, from starts that learned potentials proposed, and r²SCAN+rVV10, optB88-vdW and RPBE are single points on those structures. optB88-vdW is close kin to rev-vdW-DF2, so their agreement shows little, and RPBE has no dispersion, so it binds large fragments too weakly. A star marks what is adsorbed. Each fragment is alone in its cell on a clean face, where a film that grows is crowded and rough. Energies are electronic, with no zero-point energy unless they say so. The slab is Ir72, with its lowest 36 atoms held, in a cell of 1.09 nm² by 25 Å, with a dipole correction. Its k-mesh is 2×2 shifted for structures and 3×3 shifted for energies, which are extrapolated from a Gaussian smearing of 0.2 eV. Each energy had a search for lower electronic states. rev-vdW-DF2's also tested for a magnet, and the other methods have spin only where it found one. Wavenumbers are with the slab held still, so by the reduced mass the stretch of a bond to one of its atoms is too low, by up to about half where that atom is much the lighter. Reactants and products are each at their lowest found, and apart, from runs that aren't among those timed here. Atoms count as bonded within 1.22 times the sum of their covalent radii plus 0.1 Å, and hollows of different stacking aren't told apart.", "search": "The learned potential PET-MAD began 18 scans and 40 guesses with the bonds half made, and refined the lowest, which it also tried at 24 other places. Another learned potential climbed from 32 copies of the lowest tops. DFT tried 2 of the lowest paths, and a lower one may exist. Moves between sites and conformers are taken to be faster than the step. One calculator jumped between all these structures, which is the likely cause of any warning on its trajectory's energy.", "known_errors": ["Against 15 barriers of small molecules on Ru, Rh, Ir and NiAl, derived from measurements (three are those of functionals that match molecular beams, one of them RPBE), the mean absolute error was 0.41 eV (46% of the mean size) in rev-vdW-DF2, 0.50 (55%) in r²SCAN+rVV10, 0.35 (39%) in optB88-vdW and 0.16 (18%) in RPBE. On average rev-vdW-DF2 put the 7 from the gas 0.56 eV (77%) too low, the 5 splittings on the surface 0.29 eV (31%) too low and the 3 recombinations 0.28 eV (22%) too high. In rev-vdW-DF2, 29 differences between them of over 0.2 eV (0.87 on average) were 58% off, and 86% had the right sign. So rev-vdW-DF2 missed our pass mark (0.2 eV and 25%, with differences under 50% off and 85% right in sign). RPBE met it. Trends between faces are barely tested. No measured case had a halogen, a precursor or a large ligand, or was on Mo or a silicide.", "A random 162 steps were searched again on PET-MAD alone, about three times as hard and from another seed. In rev-vdW-DF2 its top was over 0.1 eV lower (about 14% of a typical barrier) in 24, and that much higher in 11. Only 10 of the lower ones were converged saddles that lead to the products, and those were at most 0.5 eV lower.", "As a test of the program alone, VASP made r²SCAN+rVV10 single points on the same structures for 1099 steps of smaller fragments without spin. Its barriers differed from our DFT code's by a mean 0.004 eV (0.6% of their mean size), and by at most 0.03."], "outcome": "The top is a saddle that was converged on DFT's forces, with a negative curvature along its mode. DFT relaxations from its two sides gave the structures before and after it. Those could stop at 0.05 eV/Å, so either may be a shelf and no true minimum.", "top_above_the_reactants_eV": {"rev-vdW-DF2": 0.9, "r²SCAN+rVV10": 0.89, "optB88-vdW": 0.92, "RPBE": 0.89, "range": "0.03 eV, 3% of their mean size (0.03 eV without RPBE)"}, "reaction_energy_eV": {"rev-vdW-DF2": -0.8, "r²SCAN+rVV10": -0.97, "optB88-vdW": -0.74, "RPBE": -0.86, "range": "0.23 eV, 27% of their mean size (0.23 eV without RPBE)", "signs": "agree"}, "rates": {"about": "By transition-state theory, at kT/h over the highest in free energy of the top and the two sides, with no tunnelling, diffusion or count of equivalent paths. Where two fragments meet, a constant is per site, and is to be multiplied by both coverages. The adsorbate's atoms vibrate harmonically on a rigid slab, with imaginary modes and those under 50 cm⁻¹ raised to that, which understates the entropy of what is loosely bound.", "°C": [200, 300, 400], "forward": {"rev-vdW-DF2_zero_point_change_to_the_top_eV": -0.05, "rev-vdW-DF2_prefactor_over_the_top_at_300_°C_per_s": "1.1e+13", "log10_rate_constant_per_s": {"rev-vdW-DF2": [3.9, 5.6, 6.7], "r²SCAN+rVV10": [4.0, 5.7, 6.8], "optB88-vdW": [3.7, 5.4, 6.6], "RPBE": [4.0, 5.7, 6.8], "range": [0.3, 0.3, 0.2], "range_without_RPBE": [0.3, 0.3, 0.2]}}, "backward": {"rev-vdW-DF2_zero_point_change_to_the_top_eV": 0.05, "rev-vdW-DF2_prefactor_over_the_top_at_300_°C_per_s": "4.5e+12", "log10_rate_constant_per_s": {"rev-vdW-DF2": [-6.0, -2.8, -0.5], "r²SCAN+rVV10": [-7.7, -4.1, -1.6], "optB88-vdW": [-5.7, -2.4, -0.2], "RPBE": [-6.5, -3.2, -0.8], "range": [2.0, 1.7, 1.4], "range_without_RPBE": [2.0, 1.7, 1.4]}}}, "in_rev-vdW-DF2": {"apart": {"CH3CO*": "C to 1 Ir; O to 1 Ir", "CH3*": "C to 2 Ir; H to 1 Ir", "CO*": "C to 1 Ir"}, "along_the_path": {"before": {"eV_against_the_top_on_the_structures_mesh": -0.31, "parting_C1–C5_Å": 1.53, "bonded": "C to 1 Ir"}, "top": {"eV_against_the_top_on_the_structures_mesh": 0.0, "parting_C1–C5_Å": 1.8, "bonded": "C to 1 Ir (×2)"}, "after": {"eV_against_the_top_on_the_structures_mesh": -0.73, "parting_C1–C5_Å": 2.65, "bonded": "C to 1 Ir (×2)"}}, "at_the_top": {"bonds_to_the_slab_Å": {"C1–Ir(s)": [2.4], "C5–Ir(s)": [1.88]}, "own_bonds_Å": {"C1–H2": 1.1, "C1–H3": 1.09, "C1–H4": 1.09, "C1–C5": 1.8, "C5–O6": 1.18}, "bader_charge_e": -0.1, "bader_charges_e": {"C1": -0.13, "H2": 0.08, "H3": 0.06, "H4": 0.06, "C5": 0.92, "O6": -1.09}, "work_function_eV": {"clean": 5.53, "with_it": 5.2}, "d_band_centre_of_the_bonded_atoms_when_clean_eV": -1.9, "largest_move_of_a_slab_atom_Å": 0.15, "wavenumbers_cm-1": "365i 33 74 95 239 327 356 419 526 850 877 1200 1384 1385 1863 2958 3037 3091", "structure_Å": "C1 0.00 0.00 2.46; H2 -0.65 -0.77 2.01; H3 0.79 -0.48 3.04; H4 -0.61 0.69 3.05; C5 1.03 1.24 1.66; O6 1.65 1.98 2.33; Ir(s) 0.34 0.42 0.12"}}, "run_times": ["a search for a fragment's poses with the learned potential PET-MAD (78 atoms): 402 s on 16 vCPUs (AMD EPYC).", "a search for a step's saddles with the learned potential PET-MAD (78 atoms): 1,403 s on 16 vCPUs (Intel Xeon).", "rev-vdW-DF2 search for a saddle and its ends in our DFT code, with the learned potential PET-MAD choosing the steps (78 atoms): 798 s on 16 vCPUs (AMD EPYC).", "rev-vdW-DF2 relaxation of a slab in our DFT code (72 atoms): 37 s on 16 vCPUs (AMD EPYC).", "rev-vdW-DF2 single point on a slab in our DFT code, with a search for lower electronic states, 3 runs (72 to 78 atoms): 23 to 459 s each on 16 vCPUs (AMD EPYC).", "r²SCAN+rVV10 single point on a slab in our DFT code, with a search for lower electronic states, 2 runs (72 to 78 atoms): 120 to 175 s each on 16 vCPUs (AMD EPYC).", "optB88-vdW single point on a slab in our DFT code, with a search for lower electronic states, 2 runs (72 to 78 atoms): 48 to 181 s each on 16 vCPUs (AMD EPYC, Intel Xeon).", "RPBE single point on a slab in our DFT code, with a search for lower electronic states, 2 runs (72 to 78 atoms): 37 to 149 s each on 16 vCPUs (AMD EPYC, Intel Xeon).", "searches for saddles and their ends with a learned potential, and not DFT (78 atoms): 9 s on one shared H100.", "rev-vdW-DF2 force constants of an adsorbate by finite differences in our DFT code (78 atoms): 617 s on 16 vCPUs (AMD EPYC)."]}